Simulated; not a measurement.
{"formula": "Mn3Al", "space_group": "I4/mmm", "property": "orbital make-up of the electronic states", "method": {"name": "r²SCAN, with Löwdin's projections of the states", "program": "our DFT code", "known_error": "In our tests on 61 crystals, our DFT code and VASP agreed within 0.05 eV on a centre and 1 point on a share nine times in ten, but another choice of orbitals often changes a share by 10 to 60% of itself, and typically moves a centre by 0.1 eV, or by 0.3 for an early metal's d and 0.7 for a metal's p."}, "notes": ["Our DFT code projects the states on free atoms' orbitals, made orthogonal by Löwdin's method, and our own script averages over energy, so counts and shares are approximate.", "A shell's centre is the mean energy of the middle 80% of its filled states, over all its element's atoms, and its marks are the means around their 10% and 90% points. Its count includes its share of the bonds, so a formally empty shell has one too.", "Energies are from the Fermi level, and states are counted down to −12 eV, or −17 for Al 3p. A shell may have gaps between its marks, so its centre is a mean and needn't be a level. Weight in a distant band can pull a mark far out, and the centre too.", "Densities of states are of both spins, and are converged to about 5%, except beside narrow peaks and in dips. Those at the Fermi level are averaged over about 0.1 eV, so beside a steep edge they take in its tail.", "The rest of the states lies in shells that aren't named, such as most elements' outer s, or in no orbital, as between the atoms. Most metals' empty p shells aren't projected on, so their neighbours' counts and shares take in part of that weight.", "The remaining notes are on the crystal's structure and ground state.", "r²SCAN can give a metal moments that are too large, or that the real one lacks, and can choose the wrong order.", "r²SCAN's large moments on Mn made several metals' volumes over 5% too large in our tests."], "caution": "The crystal's structure or ground state is in some doubt; see the notes after the results.", "values": {"filled_shells": {"Mn 3d": {"electrons_per_atom": 5.7, "centre_eV": -2.77, "lower_mark_eV": -4.4, "upper_mark_eV": -0.8}, "Al 3p": {"electrons_per_atom": 2.8, "centre_eV": -3.31, "lower_mark_eV": -6.1, "upper_mark_eV": -0.8}}, "states_at_the_fermi_level_per_eV_per_atom": 0.54, "mean_states_per_eV_per_atom_in_ranges_from_the_fermi_level": {"−1.5 to 0 eV": 0.7, "−0.3 to 0 eV": 0.55, "0 to 0.3 eV": 0.54, "0 to 1.5 eV": 0.76}, "shares_at_the_fermi_level_percent": {"Mn 3d": 83, "Al 3p": 9, "the rest": 8}, "states_at_the_fermi_level_per_eV_per_atom_of_its_element": {"Mn 3d": 0.6, "Al 3p": 0.2}}, "structure": {"cell": {"a": 3.84, "c": 7.268}, "sites": [["Mn", "2a", 0, 0, 0], ["Mn", "4d", 0, 0.5, 0.25], ["Al", "2b", 0, 0, 0.5]], "relaxed_in": "r²SCAN", "starting_structure": "a calculated one from the Alexandria database"}, "ground_state": {"method": "r²SCAN", "program": "our DFT code", "energy_above_hull_meV_per_atom": 0, "magnetic_order": "ferrimagnetic"}, "notes_on_the_results": {"notes": ["Within 1.5 eV of the Fermi level the density of states, per eV and atom and averaged over about 0.1 eV, is highest (1.31) at the upper end of that range. Within 1.5 eV of the Fermi level it is lowest (0.53) at +0.10 eV.", "The remaining notes are on the crystal's structure and ground state.", "The crystal's relaxation moved far from the starting structure.", "The crystal's relaxation began in space group Immm with 4 atoms in the primitive cell, and ended within 0.03 Å of the higher symmetry of space group I4/mmm."]}, "run_times": {"this_property": ["Our DFT code, r²SCAN single point with density of states (4 atoms, 11×11×11 k-mesh, 19×19×19 k-mesh for the density of states, spin-polarised): 18 s on 16 vCPUs (AMD EPYC)."]}}